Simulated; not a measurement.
{"formula": "MgS2", "space_group": "Pa-3", "property": "band gap under pressure", "method": {"name": "r²SCAN, from cells of slightly less and more volume with the shape and atoms relaxed, at 0 K", "program": "dft", "known_error": "In our tests of r²SCAN on nine mostly stiff crystals without moments, the gap's dE/d ln V was on average 1.0 eV from the measured one and its dE/dP 7 meV per GPa, though a soft crystal's error per GPa can be many times that."}, "notes": ["The remaining notes are on the crystal's structure and ground state.", "The gap in r²SCAN is typically 20 to 30% too narrow, by our tests."], "caution": "Some of these results are doubtful; see the notes after them.", "values": {"gap_slope_with_pressure_meV_per_GPa": 12.4, "gap_slope_with_log_volume_eV": -0.83, "least_direct_gap_slope_with_log_volume_eV": 1.17, "hydrostatic_bulk_modulus_GPa": 66.4}, "structure": {"cell": {"a": 6.108}, "sites": [["Mg", "4a", 0, 0, 0], ["S", "8c", 0.4011, 0.4011, 0.4011]], "relaxed_in": "r²SCAN", "starting_structure": "a calculated one from the Alexandria database"}, "ground_state": {"method": "r²SCAN", "program": "dft", "energy_above_hull_meV_per_atom": 5, "band_gap_eV": 2.81, "magnetic_order": "none"}, "notes_on_the_results": {"notes": ["With 2% less and more volume (steps of 0.02 in ln V), and the shape and atoms relaxed, the pressure changes by +1.38 and −1.27 GPa, which is a bulk modulus of 66.4 GPa.", "The r²SCAN gap changes by +16 meV when squeezed and by −17 meV when stretched, so dE/d ln V is −0.83 eV and dE/dP is 12.4 meV per GPa.", "The least direct gap changes by −25 meV when squeezed and by +22 meV when stretched, so its dE/d ln V is 1.17 eV and its dE/dP is −17.6 meV per GPa.", "A slope of under 1 eV in the volume is within the method's error, so even its sign is unsure."]}, "run_times": {"this_property": ["r²SCAN relaxation in a fixed cell, 3 runs (12 atoms, 250 k-points): from 5 s (1 step) to 10 s (3 steps) on 16 vCPUs (AMD EPYC), summing to 22 s.", "r²SCAN single point with band energies, 3 runs (12 atoms, 54 k-points, bands at 32 k-points): 11 to 12 s each on 4 vCPUs (AMD EPYC), summing to 35 s.", "Together these used 8.2 vCPU-minutes."]}}